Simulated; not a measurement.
{"formula": "Ca5Al2Si2N8", "space_group": "Pbcn", "property": "refractive index and optical absorption", "method": {"name": "r²SCAN by independent particles, moved to HSE06's gap, without excitons, local fields, phonons or spin–orbit coupling", "program": "dft", "known_error": "In our tests on 54 crystals with direct gaps over 1.2 eV, it missed the refractive index measured below the gap by 3% on average, while Abbe numbers were about a quarter too high, and absorption near the edge was often only half the measured."}, "notes": ["The remaining notes are on the crystal's structure and ground state.", "The gap in r²SCAN is typically 20 to 30% too narrow, by our tests."], "values": {"refractive_index_at_long_wavelengths": 2.12, "electronic_permittivity": 4.5, "refractive_index_at_589_nm": 2.18, "refractive_index_at_589_nm_by_polarisation": {"along a": 2.17, "along b": 2.21, "along c": 2.17}, "birefringence_at_long_wavelengths": 0.028, "birefringence_at_589_nm": 0.038, "abbe_number": 25, "onset_of_direct_absorption_at_1_per_μm_eV": 4.27, "onset_above_band_gap_eV": 0.26, "onset_of_direct_absorption_at_10_per_μm_eV": 4.75, "direct_absorption_at_589_nm_per_μm": 0, "efficiency_of_an_ideal_solar_cell_0.5_μm_thick_by_direct_absorption_percent": 0.0}, "structure": {"cell": {"a": 9.225, "b": 6.141, "c": 15.448}, "sites": [["Ca", "4c", 0, 0.1384, 0.25], ["Ca", "8d", 0.141, 0.1259, 0.5748], ["Ca", "8d", 0.1976, 0.1698, 0.8964], ["Al", "8d", 0.1451, 0.411, 0.737], ["Si", "8d", 0.0065, 0.4064, 0.4294], ["N", "8d", 0.0188, 0.4275, 0.8385], ["N", "8d", 0.0466, 0.1409, 0.4097], ["N", "8d", 0.1409, 0.4858, 0.0052], ["N", "8d", 0.2242, 0.1362, 0.7328]], "relaxed_in": "r²SCAN", "starting_structure": "a calculated one from the Materials Project"}, "ground_state": {"method": "r²SCAN", "program": "dft", "energy_above_hull_meV_per_atom": 0, "magnetic_order": "none"}, "notes_on_the_results": {"notes": ["Every transition is moved up by 0.79 eV, which makes the least direct gap 4.01 eV, as in HSE06. That is also its band gap.", "The transition across r²SCAN's least direct gap, at Γ, is forbidden or nearly so: its Kane energy 2|p|²/m is under 0.01 eV. The first transition at that point whose mean Kane energy is 1 eV or more lies 0.31 eV higher.", "Some polarisation reaches 1 per μm at 4.25 eV, and at 4.40 eV all of them do, a spread of 0.16 eV. By axis, it is first reached at 4.39 eV along a, 4.25 eV along b and 4.40 eV along c.", "Up to 11 eV, the mean ε₂, smoothed, has a peak of 6.1 at 7.3 eV.", "The onsets share the error of HSE06's gap. In our tests on crystals other than halides to which it gave 4 to 6 eV, HSE06 missed 14 measured band gaps by 0.4 eV on average, nearly always too narrow, and 28 edges of absorption by as much, either way."]}, "run_times": {"this_property": ["HSE06 single point with band energies (68 atoms, 8 k-points, bands at 4 k-points): 56 s on 32 vCPUs (AMD EPYC).", "r²SCAN single point with independent-particle optics, 2 runs (68 atoms, 24 k-points): 47 s (1 k-point for the optics, 203 empty bands) and 19 min (292 empty bands) on 16 vCPUs (AMD EPYC).", "Together these used 5.8 vCPU-hours."]}}